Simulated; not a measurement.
{"formula": "AcMgOsO6", "space_group": "P312", "property": "band gap", "method": {"name": "HSE06, without phonons or spin–orbit coupling", "program": "dft", "known_error": "In our one test on a magnet of a 4d or 5d metal HSE06's gap was about 2 eV wider than the measured one, and in 44 magnetic insulators of 3d metals it missed by 0.7 eV on average."}, "notes": ["Whether the gap is direct is judged in the zone of the magnetic cell, which is twice as large as the crystal's primitive cell and folds its bands.", "HSE06 with spin–orbit coupling isn't set up here for magnets.", "Spin–orbit coupling, which is left out, may change this gap.", "An atomic sphere holds only a third to three quarters of a 4d or 5d ion's spin.", "The remaining notes are on the crystal's structure and ground state.", "The magnetic orders were compared without spin–orbit coupling, which is strong on Os, and can change which is lowest.", "r²SCAN can choose the wrong magnetic order, or give one to a crystal that really has none."], "caution": "Some of these results are doubtful; see the notes after them.", "structure": {"cell": {"a": 5.234, "c": 5.278}, "sites": [["Mg", "1a", 0, 0, 0], ["Ac", "1d", "1/3", "2/3", 0.5], ["Os", "1e", "2/3", "1/3", 0], ["O", "6l", 0.357, 0.0562, 0.7961]], "relaxed_in": "r²SCAN", "starting_structure": "a calculated one from the Alexandria database"}, "values": {"band_gap_eV": 1.19, "gap_type": "indirect", "least_direct_gap_eV": 1.31, "band_gap_with_spin_orbit_eV": null, "sizes_of_the_largest_moments_within_atomic_spheres_μB": {"Os": 0.44}}, "ground_state": {"method": "r²SCAN", "program": "dft", "energy_above_hull_meV_per_atom": 9, "band_gap_eV": 0.05, "band_gap_with_spin_orbit_eV": 0.0, "magnetic_order": "antiferromagnetic", "kind_of_order_is_decided_in_this_method": false}, "notes_on_the_results": {"notes": ["HSE06 can hold up moments and open a false gap in a compound of a 4d or 5d metal that is really a metal, as many ruthenates and molybdates are.", "The remaining notes are on the crystal's structure and ground state.", "The magnetic order is undecided, since the lowest states are too close to rank with confidence.", "The Os ions lie on a symmetry axis and, by a rough count from the net moment, may have their d level partly filled. Uniform strains that split it led to no clearly lower state, but no run started from a Jahn–Teller distortion that alternates from ion to ion. So r²SCAN could have missed a gap that needs such a distortion, or an order of the orbitals or charges."]}, "run_times": {"this_property": ["HSE06 single point with band energies, 3 runs (18 atoms, 32 k-points, spin-polarised): from 1.7 min (bands at 6 k-points) to 3.1 min (bands at 21 k-points) on 32 vCPUs (Intel Xeon), summing to 6.7 min."]}}